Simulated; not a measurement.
{"formula": "Zr4CoPd", "space_group": "P4/mcc", "property": "electric field gradients and quadrupole couplings", "method": {"name": "r²SCAN", "program": "our DFT code", "known_error": "In our tests on 74 crystals, 83 quadrupole couplings of various elements lay typically 10% from the measured ones, and within 25% four times in five, though small ones can be far off."}, "notes": ["The gradients are for atoms at rest. Vzz is the tensor's principal value of largest size. A coupling is the size of eQVzz/h, for the isotope's tabulated quadrupole moment Q (Stone, IAEA, INDC(NDS)-0833, 2021).", "The gradient at Pd is what is left of large parts that cancel. In our repeats of gradients over 0.3 × 10²¹ V/m² that passed our other checks, our DFT code's and VASP's sizes differed by over a quarter at 3 of 36 sites of Pd and 12 of 55 of Pt.", "The remaining notes are on the crystal's structure and ground state.", "r²SCAN puts the magnetic metals Cr, Fe and Co too low in energy beside many of their compounds, so one that has been made can seem unstable, most of all where that element is among its competing phases."], "caution": "Some of these results are doubtful; see the notes after them.", "structure": {"cell": {"a": 6.5, "c": 5.456}, "sites": [["Zr", "8m", 0.1524, 0.3229, 0], ["Co", "2a", 0, 0, 0.25], ["Pd", "2c", 0.5, 0.5, 0.25]], "relaxed_in": "r²SCAN", "starting_structure": "a calculated one from the Alexandria database"}, "values": {"sites": {"Zr": {"Vzz_1e21_V_per_m2": 7.87, "asymmetry": 0.82, "isotope": "91Zr", "quadrupole_coupling_size_MHz": 33.5, "highest_NQR_line_MHz": 9.13}, "Co": {"Vzz_1e21_V_per_m2": -0.82, "asymmetry": 0.0, "Vzz_axis": "along c (towards a neighbouring Co)", "isotope": "59Co", "quadrupole_coupling_size_MHz": 8.34, "highest_NQR_line_MHz": 1.79}, "Pd": {"Vzz_1e21_V_per_m2": -8.14, "asymmetry": 0.0, "isotope": "105Pd", "quadrupole_coupling_size_MHz": 130, "highest_NQR_line_MHz": 39.0}}}, "ground_state": {"method": "r²SCAN", "program": "our DFT code", "energy_above_hull_meV_per_atom": 19, "magnetic_order": "none"}, "notes_on_the_results": {"notes": ["By Löwdin's projections, Co's d orbitals hold 7.89 electrons, and dxy + dx²−y² − (dxz + dyz)/2 − dz² is +0.04, with z along the axis of Vzz. These counts move charge from anions to cations, so they compare only between sites with like neighbours, and to about 0.03 electron. A positive imbalance makes Vzz more positive, but uneven p orbitals, which aren't counted, often outweigh it.", "At Zr and Pd, a coarser mesh of k-points may change the gradient by up to a quarter, or by 0.04 × 10²¹ V/m² where it is small.", "Where the asymmetry is near 1, Vzz's sign and axis say little."]}, "run_times": {"this_property": ["Our DFT code, r²SCAN single point with electric field gradients (12 atoms, 784 k-points): 14 s on 16 vCPUs (AMD EPYC).", "Our DFT code, r²SCAN single point with electric field gradients (12 atoms, 384 k-points): 22 s on 4 vCPUs (AMD EPYC).", "Our DFT code, r²SCAN single point (12 atoms, 384 k-points): 30 s on 4 vCPUs (AMD EPYC).", "Together these used 7.2 vCPU-minutes."]}}